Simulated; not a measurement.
{"material": "Cmcm HfSi₂(001) on P-31m Ta₂N(11-2-1)", "family": "joints between two conductors", "design": {"substrate": "Ta2N", "film": "HfSi2", "fit": 1}, "method": "One abrupt interface between two stoichiometric slabs in vacuum, at 0 K, with the film strained to the substrate. Indices are on the axes of each space group's standard setting. Each crystal was relaxed beforehand in r²SCAN+rVV10 in VASP. The learned potential PET-MAD ranked its faces and endings, and with D3 chose the arrangement, and but for magnetic metals and some other magnets set the film's thinning and inner displacements and each slab's far face, which DFT holds as they are. r²SCAN+rVV10 in our DFT code (PAW, 480 eV, dipole correction) relaxed up to 6 Å on each side of the interface, and the same atoms of each slab alone, for up to three pairs of endings. The values are those of the pair with the highest work of separation less the cost of its two cuts, which is the potential's less what the bare slabs gain in DFT.", "check_against_measurements": {"summary": "The works were compared with published values for 30 pairs. The 6 pairs of solid elements, whose values rest on estimated surface energies, were 0.27 J/m² off (root mean square), but the 24 of a metal on a carbide, nitride or boride, mostly measured as liquid drops and then raised by 28% (the median by which the solid metals' calculated surface energies exceed their liquids' measured surface tensions), were 1.3 J/m² too high on average, and their differences hardly beat predicting none (1.15 against 1.26 J/m²). The work functions of 41 faces, nearly all of elements, were 0.31 eV off, and 0.11 eV too low on average. Works between other compounds, and the distance, are unchecked. About a fifth of the library was added after this comparison: most of its magnets, ordered alloys and semimetals, every crystal of over 24 atoms, and those with Pr, Nd or a noble gas.", "properties": {"work of separation": {"bar": "missed, with an error in a change of 1.18 J/m², against a bar of 0.45 and 1.44 for predicting no change", "least_change_taken_as_resolved": "1.45 J/m²"}, "contact potential": {"bar": "missed, with an error in a change of 0.41 eV, against a bar of 0.30 and 0.82 for predicting no change", "least_change_taken_as_resolved": "0.45 eV"}}}, "warnings": ["Nothing tests how far the two crystals would react in time, or whether this interface could be grown. Other faces, endings or oxygen contents can give very different values."], "substrate": {"formula": "Ta2N", "space_group": "P-31m", "lattice_lengths_A": [5.279, 5.279, 4.923], "face": "(11-2-1)", "cells_in_the_ending": 1, "outer_planes_before_relaxing": "Ta₃N₂, Ta₃ at 0.4 Å, N at 1.3 Å, Ta₃N₂ at 2.4 Å", "on_the_relaxed_bare_face": "each element's outermost atom lies at a depth of 0.0 Å for N and 0.1 Å for Ta", "bare_work_function_eV": 4.32}, "film": {"formula": "HfSi2", "space_group": "Cmcm", "lattice_lengths_A": [3.649, 14.542, 3.638], "face": "(001)", "cells_in_the_ending": 1, "outer_planes_before_relaxing": "HfSi₂, HfSi₂ at 1.8 Å", "on_the_relaxed_bare_face": "each element's outermost atom lies at a depth of 0.0 Å for Si and 0.2 Å for Hf", "note": "The lattice lengths are the unstrained crystal's, and the bare levels the strained film's.", "bare_work_function_eV": 4.32}, "fit": "2 cells of HfSi₂(001) on 1 of Ta₂N(11-2-1), with [110] along [2-1-13], in 51.1 Å² and 87 atoms; the film is strained by +0.9% and −4.6% in the plane and +1.2% along its normal", "values": {"work_of_separation_J_per_m2": 3.86, "shortest_distance_across_A": 2.32, "contact_potential_eV": -0.0}, "standard_errors": {}, "definitions": {"work_of_separation_J_per_m2": "The energy to part the interface into two relaxed slabs, with the film still strained.", "shortest_distance_across_A": "The shortest distance between an atom of the substrate and one of the film.", "contact_potential_eV": "The film's work function less the substrate's, on the bare faces that join."}, "search": ["the learned potential PET-MAD, with D3's dispersion, relaxed 32 placings of 2 pairs of endings, and has a work of separation of 4.52 J/m² for this one", "Ta₂N ends, before relaxing and in one cell of its face, in Ta₃N₂, Ta₃ at 0.4 Å, N at 1.3 Å, Ta₃N₂ at 2.4 Å", "HfSi₂ ends, before relaxing and in one cell of its face, in HfSi₂, HfSi₂ at 1.8 Å"], "other_endings": ["in the same DFT with Ta₂N ending in N, Ta₃N₂ at 1.1 Å, Ta₃ at 1.3 Å, N at 2.3 Å, which ranks 0.70 J/m² behind: contact potential +0.11 eV and work of separation 3.19 J/m², with a bare work function of 4.21 eV for Ta₂N and Si–N nearest across (its joined cell's furthest atom, of Si, moved 0.28 Å)"], "bonding": "shortest distance across 2.32 Å (Hf–N, the film's atom first); contacts within 1.17 times their covalent radii and 0.7 Å of both atoms' shortest: Hf–N 2.0 per nm² at 2.32 Å, Si–Ta 23.5 per nm² at 2.61–2.80 Å, Hf–Ta 7.8 per nm² at 2.96–3.09 Å", "structure": {"cell_A": [[7.219, 0.0, 0.0], [-1.427, 7.076, 0.0], [0.0, 0.0, 38.4]], "symbols": "N Ta Ta Ta N N Ta Ta Ta N Ta Ta Ta N N Ta Ta Ta N Ta Ta Ta N N Ta Ta Ta N Ta Ta Ta N N Ta Ta Ta N Ta Ta Ta N N Ta Ta Ta Hf Si Si Hf Si Si Hf Si Si Hf Si Si Hf Si Si Hf Si Si Hf Si Si Hf Si Si Hf Si Si Hf Si Si Hf Si Si Hf Si Si Hf Si Si Hf Si Si", "substrate_atoms": 45, "positions_from_the_learned_potential_A": [[-0.89, 6.64, 7.4], [6.34, 0.72, 8.21], [2.99, 5.52, 8.34], [0.98, 3.06, 8.34], [4.2, 0.53, 8.19], [6.11, 2.86, 8.19], [4.01, 2.63, 8.63], [5.9, 5.01, 8.49], [2.05, 0.32, 8.49], [2.49, 3.87, 9.54], [0.96, 5.12, 10.44], [6.23, 2.77, 10.5], [4.31, 0.43, 10.5], [6.05, 4.91, 10.65], [2.18, 0.18, 10.65], [-1.4, 7.05, 10.84], [1.99, 2.3, 10.85], [3.93, 4.66, 10.85], [5.79, 1.17, 11.85], [4.32, 2.37, 12.82], [2.39, 0.01, 12.82], [6.25, 4.73, 12.82], [2.18, 2.15, 12.99], [4.12, 4.51, 13.0], [1.97, 4.29, 13.2], [3.9, 6.65, 13.18], [0.04, 1.94, 13.19], [0.5, 5.5, 14.17], [-0.96, 6.71, 15.17], [4.31, 4.36, 15.13], [2.35, 2.01, 15.12], [4.12, 6.48, 15.33], [0.24, 1.75, 15.37], [5.33, 1.54, 15.48], [0.04, 3.89, 15.53], [1.98, 6.22, 15.53], [3.82, 2.77, 16.44], [2.34, 4.0, 17.43], [0.42, 1.61, 17.54], [4.35, 6.32, 17.47], [0.21, 3.72, 17.75], [2.15, 6.09, 17.69], [-0.04, 5.8, 18.09], [3.32, 1.11, 17.67], [5.31, 3.46, 17.76], [3.36, 2.89, 30.79], [1.0, 4.19, 31.0], [5.03, 5.12, 30.77], [-0.18, 5.69, 29.05], [2.3, 4.48, 29.02], [5.36, 3.4, 29.05], [3.38, 2.88, 27.17], [0.84, 4.07, 27.18], [5.03, 5.14, 27.16], [-0.2, 5.68, 25.34], [2.32, 4.48, 25.34], [5.36, 3.41, 25.34], [3.37, 2.86, 23.53], [0.81, 4.06, 23.51], [5.05, 5.16, 23.47], [-0.16, 5.7, 21.61], [2.29, 4.44, 21.73], [5.39, 3.46, 21.74], [3.42, 2.85, 20.01], [0.95, 3.94, 19.73], [5.07, 5.16, 19.76], [2.65, 6.42, 30.79], [1.72, 0.65, 31.0], [5.75, 1.58, 30.77], [0.53, 2.16, 29.05], [3.01, 0.94, 29.02], [4.65, 6.94, 29.05], [2.67, 6.41, 27.17], [1.55, 0.54, 27.18], [5.75, 1.6, 27.16], [0.51, 2.14, 25.34], [3.04, 0.94, 25.34], [4.65, 6.95, 25.34], [2.67, 6.4, 23.53], [1.54, 0.53, 23.5], [5.74, 1.59, 23.46], [0.49, 2.14, 21.65], [3.01, 0.9, 21.7], [4.63, 6.96, 21.6], [2.57, 6.27, 19.9], [1.64, 0.68, 19.72], [5.65, 1.27, 19.28]], "relaxed_positions_A": [[-0.89, 6.64, 7.4], [6.34, 0.72, 8.21], [2.99, 5.52, 8.34], [0.98, 3.06, 8.34], [4.2, 0.53, 8.19], [6.11, 2.86, 8.19], [4.01, 2.63, 8.63], [5.9, 5.01, 8.49], [2.05, 0.32, 8.49], [2.49, 3.87, 9.54], [0.96, 5.12, 10.44], [6.23, 2.77, 10.5], [4.31, 0.43, 10.5], [6.05, 4.91, 10.65], [2.18, 0.18, 10.65], [-1.4, 7.05, 10.84], [1.99, 2.3, 10.85], [3.93, 4.66, 10.85], [5.79, 1.17, 11.85], [4.32, 2.37, 12.82], [2.39, 0.01, 12.82], [6.25, 4.73, 12.82], [2.17, 2.15, 13.0], [4.11, 4.52, 13.0], [1.98, 4.29, 13.2], [3.9, 6.64, 13.18], [0.04, 1.93, 13.19], [0.52, 5.49, 14.17], [-0.97, 6.7, 15.15], [4.31, 4.34, 15.13], [2.37, 1.99, 15.12], [4.13, 6.48, 15.34], [0.23, 1.73, 15.36], [5.31, 1.53, 15.47], [0.04, 3.89, 15.5], [1.98, 6.23, 15.54], [3.79, 2.78, 16.45], [2.3, 4.0, 17.44], [0.44, 1.58, 17.51], [4.37, 6.28, 17.49], [0.16, 3.69, 17.59], [2.17, 6.1, 17.7], [-0.01, 5.78, 18.16], [3.32, 1.12, 17.7], [5.31, 3.48, 17.75], [3.45, 2.95, 30.89], [1.09, 4.26, 31.11], [5.12, 5.18, 30.88], [-0.09, 5.76, 29.15], [2.38, 4.54, 29.13], [5.45, 3.47, 29.16], [3.47, 2.94, 27.27], [0.92, 4.14, 27.29], [5.12, 5.21, 27.27], [-0.12, 5.74, 25.45], [2.41, 4.55, 25.45], [5.45, 3.47, 25.45], [3.46, 2.93, 23.63], [0.9, 4.15, 23.6], [5.14, 5.23, 23.57], [-0.11, 5.78, 21.69], [2.41, 4.53, 21.82], [5.47, 3.52, 21.81], [3.48, 2.88, 20.07], [1.07, 4.07, 19.91], [5.14, 5.16, 19.83], [2.74, 6.49, 30.89], [1.8, 0.72, 31.11], [5.83, 1.65, 30.88], [0.62, 2.22, 29.15], [3.1, 1.0, 29.13], [4.73, 7.01, 29.16], [2.75, 6.48, 27.27], [1.63, 0.6, 27.29], [5.83, 1.67, 27.27], [0.6, 2.2, 25.45], [3.12, 1.01, 25.45], [4.74, 7.01, 25.45], [2.73, 6.47, 23.65], [1.63, 0.6, 23.6], [5.84, 1.66, 23.56], [0.6, 2.2, 21.76], [3.09, 0.94, 21.78], [4.69, 7.03, 21.7], [2.63, 6.36, 19.96], [1.68, 0.75, 19.76], [5.66, 1.31, 19.22]], "largest_force_eV_per_A": 0.017}, "run_times": ["structure search with the learned potential PET-MAD and D3 (87 atoms): 245 s on 16 vCPUs (AMD EPYC).", "r²SCAN+rVV10 relaxation of a slab in our DFT code, 5 runs (42 to 87 atoms): 39 to 321 s each on 16 vCPUs (AMD EPYC).", "r²SCAN+rVV10 single point of a slab in our DFT code, 5 runs (42 to 87 atoms): 42 to 230 s each on 16 vCPUs (AMD EPYC)."]}